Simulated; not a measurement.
{"formula": "NbMn2", "space_group": "P6_3/mmc", "property": "a calculation that gave no result", "of": "relaxed structure and ground state", "method": {"name": "OFR2", "program": "VASP 6.6.1", "in_general": "The crystal is relaxed with density functional theory in VASP, a plane-wave PAW code, using OFR2, a meta-GGA functional that takes the density's Laplacian in place of the orbitals' kinetic energy, with spin. DFT starts from a learned potential's guess (PET-MAD or PET-OMat) where that lies near the starting structure, and from the starting structure too where the guess goes far. A few collinear magnetic orders are tried wherever a moment survives, and the relaxation keeps the starting symmetry unless such an order lowers it. All this is at 0 K, for perfectly ordered crystals, without zero-point energy, spin–orbit coupling, a Hubbard U or long-range dispersion forces. VASP gives the energies, forces and stresses, and our own optimiser moves the atoms and the cell, with the stress corrected for the finite cutoff. In our tests 14 of 17 magnets with up to four atoms gave a result, for 4 to 38 core-hours each, and most larger ones hadn't after three hours on 16 CPUs. Its stress missed its energy's slope by enough to move the volumes of elemental H, Mn and Fe by 4 to 5%, and its forces on Zr were noisy by up to 0.08 eV/Å. Two elements that it doesn't take here converged in it to energies that seem too low by over 0.1 eV per atom, and a compound could do the same."}, "notes": ["Its times may leave out other runs that it had begun."], "structure": {"relaxed_in": null, "starting_structure": "a calculated one from the Materials Project", "before_relaxation": {"space_group": "P6_3/mmc", "cell": {"a": 5.088, "c": 7.937}, "sites": [["Nb", "4f", "1/3", "2/3", 0.0601], ["Mn", "2a", 0, 0, 0], ["Mn", "6h", 0.8302, 0.6604, 0.25]]}}, "notes_on_the_results": {"notes": ["The electrons did not reach self-consistency."]}, "run_times": {"this_calculation": ["VASP, OFR2 single point, with its SCF unconverged, 2 runs (12 atoms, 48 k-points, spin-polarised, light settings): 41 to 50 min each on 4 vCPUs (AMD EPYC).", "VASP, check of an input that wasn't run, unfinished: 2 s on 4 vCPUs (AMD EPYC).", "Together these used 6.0 vCPU-hours."]}}